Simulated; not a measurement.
{"formula": "Ba3EuNb2O9", "space_group": "P-3m1", "property": "band gap", "method": {"name": "HSE06, without phonons or spin–orbit coupling", "program": "dft", "known_error": "We have no test on trivalent europium, whose empty 4f level may set the gap, and in our tests on three chalcogenides of divalent europium, whose gaps start from 4f levels, HSE06 was 1 to 1.5 eV narrower than the measured gap."}, "notes": ["The least direct gap is taken within one spin.", "HSE06 with spin–orbit coupling isn't set up here for magnets.", "Spin–orbit coupling, which is left out, splits a partly filled f shell, and may change this gap markedly.", "The remaining notes are on the crystal's structure and ground state.", "r²SCAN can make the volume of a compound of divalent Eu 5% too small. It also binds trivalent Eu too weakly, by about 0.6 eV for each Eu atom beyond its usual error, in our test against measurement.", "r²SCAN can choose the wrong magnetic order in a metal."], "caution": "The crystal's structure or ground state is in some doubt; see the notes after the results.", "structure": {"cell": {"a": 5.964, "c": 7.442}, "sites": [["Ba", "1a", 0, 0, 0], ["Ba", "2d", "1/3", "2/3", 0.3167], ["Eu", "1b", 0, 0, 0.5], ["Nb", "2d", "1/3", "2/3", 0.8348], ["O", "3e", 0.5, 0, 0], ["O", "6i", 0.1777, 0.8223, 0.6926]], "relaxed_in": "r²SCAN", "starting_structure": "a guess, made by putting other elements into another crystal's structure, and relaxing or resizing it with learned potentials"}, "values": {"band_gap_eV": 0.44, "gap_type": "indirect", "valence_top_at": "H", "conduction_bottom_at": "Γ", "least_direct_gap_eV": 0.47, "least_direct_gap_at": "Γ", "band_gap_with_spin_orbit_eV": null}, "ground_state": {"method": "r²SCAN", "program": "dft", "energy_above_hull_meV_per_atom": 0, "band_gap_eV": 0.0, "magnetic_order": "ferromagnetic"}, "notes_on_the_results": {"notes": ["Both edges belong to the majority spin.", "The remaining notes are on the crystal's structure and ground state.", "Its Eu has a moment of about 6 μB, which marks it as trivalent, or nearly so. The real trivalent ion has no moment in its ground state, since its orbital moment, which is left out here, cancels its spin. r²SCAN also puts its one empty majority-spin 4f level at or just above the Fermi level, which closes any real gap or makes it far too narrow.", "r²SCAN puts europium's filled 4f states too high, which often closes a gap, and then makes its magnetic order unreliable. In that functional the crystal's electrons nearly fill whole bands, so the real one may well be a semiconductor."]}, "run_times": {"this_property": ["HSE06 single point with band energies, 2 runs (15 atoms, 100 k-points, spin-polarised): 4.6 min (bands at 4 k-points) and 5.1 min (bands at 6 k-points) on 16 vCPUs (AMD EPYC).", "PBEsol+U single point (15 atoms, 18 k-points, spin-polarised): 11 s on 4 vCPUs (AMD EPYC).", "HSE06 single point (15 atoms, 100 k-points, spin-polarised): 2.3 min on 16 vCPUs (Intel Xeon).", "Together these used 3.2 vCPU-hours."]}}